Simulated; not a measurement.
{"material": "amorphous Ag₁₁Te₈₉", "nominal_atomic_percent": {"Ag": 11.0, "Te": 89.0}, "how_its_cells_were_made": "The learned potential PET-MAD-S 1.6 cooled 6 melts of about 100 atoms (starting temperature 800 to 900 K) at 6.3 to 7.3 K/ps, under 1 GPa and with its pressure corrected to DFT's, to 45% of their starting temperature, and then to 300 K in a few ps. VASP, in r²SCAN+rVV10 without spin, then relaxed each glass's atoms and volume at 0 K. The melts were cooled under a load, which was chosen to bring six trial glasses near their measured densities. So fast a quench leaves more disorder than a real glass has, and the composition may really crystallise or unmix.", "cell": "Number 1 of 6. One cell's values scatter about the glass's.", "atoms_in_the_cell": {"Ag": 12, "Te": 92}, "structure": {"method": "A learned potential's quench, last relaxed in r²SCAN+rVV10 by our DFT code.", "cubic_cell_side_angstrom": 15.19, "positions_angstrom": {"Ag": [[2.71, 1.99, 4.49], [1.61, 1.59, 8.59], [12.0, 7.99, 7.25], [14.91, 11.17, 4.42], [12.81, 0.57, 8.16], [5.54, 10.29, 13.25], [11.06, 13.02, 9.85], [11.21, 1.4, 5.78], [6.55, 14.12, 7.99], [0.95, 8.03, 3.35], [3.32, 0.79, 15.04], [5.99, 0.45, 4.21]], "Te": [[8.92, 10.27, 2.75], [2.64, 10.22, 14.43], [8.99, 13.44, 0.41], [2.26, 14.85, 2.95], [9.04, 8.93, 10.26], [11.06, 3.09, 10.22], [10.92, 10.2, 12.17], [14.04, 3.83, 12.97], [14.65, 0.61, 14.84], [2.36, 5.29, 6.71], [3.47, 8.85, 4.03], [4.91, 1.97, 6.27], [13.29, 9.68, 10.43], [7.58, 6.46, 12.49], [10.28, 14.79, 2.64], [6.73, 11.99, 9.72], [12.26, 2.16, 1.67], [7.7, 3.02, 7.03], [2.58, 12.37, 10.43], [14.56, 9.16, 1.3], [4.97, 12.69, 11.81], [5.57, 9.2, 0.76], [2.22, 9.66, 10.48], [12.06, 12.2, 6.13], [5.92, 13.1, 5.48], [11.27, 5.94, 1.21], [3.32, 6.61, 13.32], [13.7, 0.42, 11.14], [4.93, 4.08, 10.06], [15.13, 5.35, 3.56], [13.66, 12.58, 10.77], [13.66, 3.11, 9.11], [7.63, 4.63, 10.32], [6.97, 0.69, 14.68], [1.22, 2.06, 1.45], [8.42, 8.62, 15.12], [11.25, 7.96, 14.29], [10.89, 10.47, 8.18], [10.26, 7.4, 4.98], [1.29, 0.82, 11.16], [13.42, 13.44, 1.43], [5.38, 7.94, 11.69], [10.88, 5.46, 11.86], [8.41, 6.18, 2.03], [8.35, 11.13, 13.42], [14.47, 14.26, 4.09], [0.02, 14.68, 7.15], [8.24, 0.96, 8.8], [10.1, 4.63, 4.4], [14.81, 6.67, 12.74], [5.13, 6.09, 4.06], [7.76, 3.66, 1.18], [2.54, 4.39, 2.95], [4.7, 9.7, 7.96], [8.32, 10.69, 7.03], [0.9, 11.89, 0.68], [6.94, 12.05, 1.94], [1.51, 14.08, 14.01], [13.43, 1.78, 4.16], [7.13, 6.75, 5.95], [4.95, 14.73, 1.84], [8.82, 1.35, 4.2], [12.73, 10.94, 2.58], [5.98, 7.25, 8.41], [5.66, 3.3, 3.24], [10.9, 14.57, 13.3], [1.99, 5.52, 9.4], [12.7, 12.31, 13.59], [14.15, 4.49, 0.99], [12.7, 7.68, 3.51], [3.32, 12.96, 6.31], [14.29, 8.65, 5.68], [13.48, 5.43, 7.41], [10.29, 6.74, 9.17], [9.28, 12.21, 4.84], [10.26, 3.67, 14.29], [0.98, 6.53, 0.01], [14.79, 6.97, 9.3], [2.36, 11.84, 3.91], [0.87, 2.91, 6.39], [10.51, 3.9, 7.08], [10.39, 14.57, 7.56], [0.43, 9.7, 12.67], [4.08, 0.33, 8.34], [2.49, 8.73, 6.6], [5.03, 2.66, 13.94], [4.93, 6.5, 0.33], [8.83, 13.36, 11.41], [8.89, 1.68, 12.82], [14.56, 12.09, 7.76], [1.49, 3.25, 12.59], [4.73, 1.63, 11.32]]}}, "density": {"method": "The volume that VASP's r²SCAN+rVV10 gave after the learned potential's quench.", "known_error": "It was about 4% under the measured density in 32 chalcogenide glasses and films.", "g_per_cm3": 6.17}, "thermal_conductivity": {"method": "Calculated by the harmonic theory of Allen and Feldman, in r²SCAN+rVV10 without spin, by our plane-wave PAW DFT code. That relaxed the cell's atoms again at its volume, to 0.003 eV/Å, and found its force constants by perturbation theory, at 420 eV and Γ. They were interpolated to 4×4×4 wavevectors. The long-ranged forces of the Born charges are left out in this cell, where the filled and empty levels at that k-point, which may be a defect's, lie within 0.5 eV, and the levels there are smeared by 0.05 eV. A mode's diffusivity sums its couplings to the others by the heat flux, and we gave that sum's delta function a Gaussian's standard deviation of 0.25 meV, which is four spacings of the lower half of the modes. The modes have Bose–Einstein statistics, and the structure is frozen at every temperature. Anharmonicity, the long free paths of sound waves, any electrons' heat and a film's interfaces are left out.", "known_error": "It usually reads low, and it failed its check on changes. For about 35 chalcogenide glasses and films at room temperature, it gave a median of about 0.75 of the measured value, and 0.6 to 1.15 for eight in ten. Most bulk selenides read about 0.7, as did Ge₂Sb₂Te₅, the best-measured film, while one laboratory's films and two Te-rich glasses mostly read high. It followed the changes among bulk Ge–Ga–Se glasses, but among like tellurides it did worse than assuming none. Other temperatures are unchecked, and many such glasses soften or crystallise below 600 K.", "at_300_k_w_per_m_k": 0.158, "along_x_y_and_z_at_300_k_w_per_m_k": [0.152, 0.162, 0.159], "by_temperature_w_per_m_k": {"100 K": 0.149, "150 K": 0.154, "200 K": 0.156, "250 K": 0.157, "300 K": 0.158, "400 K": 0.158, "500 K": 0.158, "600 K": 0.158}}, "run_times": ["r²SCAN+rVV10 relaxation, perturbation theory and Allen–Feldman sums in our DFT code (104 atoms): 6,714 s on 16 vCPUs (AMD EPYC)."]}